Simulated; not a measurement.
{"fragment": "Cu(C2H5)", "formula": "CuC2H5", "face": "θ-CuAl₂(001)", "about": "Part of a network of reactions for the thermal atomic layer deposition of CuAl2 on itself. The slab was cut from the crystal at rev-vdW-DF2's lattice (a = 6.044, c = 4.870 Å), and is 7.1 Å thick, with its lowest 55% of atoms held and Al outermost. In rev-vdW-DF2 it had the lowest surface energy of 29 endings of 9 low-index faces that aren't polar, each in its smallest cell, at chemical potentials midway between those of the film's equilibria with its two neighbouring solids. In rev-vdW-DF2's tests of this slab with Cl, CO and an adatom, a finer k-mesh than the energies' moved an energy of adsorption by up to 0.07 eV (5.8%), a wider cell (where the site was the same) by 0.02 eV (1.8%), and more held layers by 0.10 eV (8.0%), where the percentages are of those energies' mean size. The film is taken to be this form of the crystal, though it may grow in another, or be amorphous.", "method": "Plane-wave PAW DFT. rev-vdW-DF2 made the structures and vibrations, from starts that learned potentials proposed, and r²SCAN+rVV10, optB88-vdW and RPBE are single points on those structures. optB88-vdW is close kin to rev-vdW-DF2, so their agreement shows little, and RPBE has no dispersion, so it binds large fragments too weakly. A star marks what is adsorbed. Each fragment is alone in its cell on a clean face, where a film that grows is crowded and rough. Energies are electronic, with no zero-point energy unless they say so. The slab is Al64Cu24, with its lowest 48 atoms held, in a cell of 1.46 nm² by 25 Å, with a dipole correction. Its k-mesh is 3×3 for structures and 3×3 for energies, which are extrapolated from a Gaussian smearing of 0.2 eV. Each energy had a search for lower electronic states. rev-vdW-DF2's also tested for a magnet, and the other methods have spin only where it found one. Free molecules and solids were relaxed in rev-vdW-DF2 too, in cells and meshes of their own, and each method has one cutoff for them and the slab. Atoms count as bonded within 1.22 times the sum of their covalent radii plus 0.1 Å, and hollows of different stacking aren't told apart. Wavenumbers are with the slab held still, so by the reduced mass the stretch of a bond to one of its atoms is too low, by up to about half where that atom is much the lighter.", "search": "The learned potential PET-MAD relaxed 112 starts, which were made by docking it at random sites. It then tried 64 changes to the lowest. Another learned potential relaxed 144 more starts. DFT relaxed 5 of the proposed structures.", "known_errors": ["Against 9 binding energies of H, O and small molecules on Ru, Rh and Ir, derived from measurements, the mean absolute error was 0.33 eV (29% of the mean size) in rev-vdW-DF2, 0.49 (43%) in r²SCAN+rVV10, 0.33 (29%) in optB88-vdW and 0.29 (25%) in RPBE. In rev-vdW-DF2, all of them were too strong. RPBE's error is mostly that of NH₃ and two alkanes, which it binds too weakly or not at all. In rev-vdW-DF2, 7 differences between them of over 0.2 eV (0.61 on average) were 25% off, and 100% had the right sign. So rev-vdW-DF2 missed our pass mark (0.2 eV and 25%, with differences under 50% off and 85% right in sign). Trends between faces are barely tested. No measured case had a halogen, a precursor or a large ligand, or was on Mo or a compound.", "In all 26 whole reactions that were checked against tabulated enthalpies (of metal halides, carbonyls and RuO₄), all four methods put the way from the gaseous precursor to the film too far uphill, by a mean 1.6 to 1.9 eV a molecule (47% to 57% of the mean size). Their spread doesn't show this error, and how it's shared among the steps is unknown.", "A random 75 early fragments were searched again, about three times as hard and from another seed. In rev-vdW-DF2 that found a state over 0.1 eV lower (3% of a mean formation energy) in 6 of them, by at most 0.8 eV. The larger ones among them had had about 50 to 65 starts on PET-MAD, where later ones have 112."], "first_starts_that_became_something_else_on_PET-MAD": {"Cu* + C2H5*": 3}, "formation_energy_eV": {"reaction": "Cu(solid) + 2 CH4(g) → Cu(C2H5)* + 1.5 H2(g)", "rev-vdW-DF2": 1.4, "r²SCAN+rVV10": 1.63, "optB88-vdW": 1.36, "RPBE": 1.7, "range": "0.34 eV, 22% of their mean size (0.27 eV without RPBE)", "signs": "agree"}, "in_rev-vdW-DF2": {"bonded": "Cu to 4 Al and 1 Cu", "bonds_to_the_slab_Å": {"Cu1–Cu(s)": [2.42], "Cu1–Al(s)": [2.54, 2.55, 2.56, 2.57]}, "own_bonds_Å": {"Cu1–C2": 1.96, "C2–H3": 1.1, "C2–H4": 1.1, "C2–C5": 1.53, "C5–H6": 1.1, "C5–H7": 1.11, "C5–H8": 1.1}, "bader_charge_e": -0.8, "bader_charges_e": {"Cu1": -0.53, "C2": -0.2, "H3": -0.02, "H4": -0.02, "C5": 0.04, "H6": -0.03, "H7": -0.02, "H8": -0.03}, "work_function_eV": {"clean": 4.06, "with_it": 4.26}, "d_band_centre_of_the_bonded_atoms_when_clean_eV": -3.8, "largest_move_of_a_slab_atom_Å": 0.17, "wavenumbers_cm-1": "7 28 52 108 121 143 226 239 478 574 874 913 982 1105 1200 1351 1399 1440 1440 2897 2926 2954 2964 2987", "poses_and_their_eV_above_it_on_the_structures_mesh": [["Cu to 4 Al and 1 Cu", 0.0], ["Cu to 4 Al and 1 Cu; C to 1 Al", 0.03], ["Cu to 3 Al; C to 1 Al", 0.22], ["Cu to 4 Al; C to 1 Al", 0.23]], "structure_Å": "Cu1 0.00 0.00 1.33; C2 -0.08 -0.15 3.29; H3 0.95 -0.36 3.62; H4 -0.35 0.85 3.66; C5 -1.05 -1.21 3.81; H6 -2.09 -1.00 3.50; H7 -1.04 -1.26 4.91; H8 -0.80 -2.22 3.44; Cu(s) 0.02 0.04 -1.08; Al(s) -2.02 -0.93 0.09; Al(s) -0.96 2.05 0.12; Al(s) 1.00 -2.00 0.11; Al(s) 2.03 1.02 0.13"}, "run_times": ["a search for a fragment's poses with the learned potential PET-MAD (96 atoms): 891 s on 16 vCPUs (AMD EPYC).", "relaxations with a learned potential, and not DFT (96 atoms): 23 s on one shared H100.", "rev-vdW-DF2 relaxation of a slab, 6 runs (88 to 96 atoms): 45 to 511 s each on 16 vCPUs (AMD EPYC, Intel Xeon).", "rev-vdW-DF2 single point on a slab, with a search for lower electronic states, 4 runs (88 to 96 atoms): 29 to 442 s each on 16 vCPUs (AMD EPYC).", "r²SCAN+rVV10 single point on a slab, with a search for lower electronic states, 2 runs (88 to 96 atoms): 112 to 246 s each on 16 vCPUs (AMD EPYC).", "optB88-vdW single point on a slab, with a search for lower electronic states, 2 runs (88 to 96 atoms): 32 to 85 s each on 16 vCPUs (AMD EPYC).", "RPBE single point on a slab, with a search for lower electronic states, 2 runs (88 to 96 atoms): 34 to 53 s each on 16 vCPUs (AMD EPYC).", "rev-vdW-DF2 force constants of an adsorbate by finite differences in the DFT code, 2 runs (96 atoms): 793 to 933 s each on 16 vCPUs (AMD EPYC)."]}